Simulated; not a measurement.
{"formula": "GdRu2P2", "space_group": "I4/mmm", "property": "optical response and colour of a metal", "method": {"name": "r²SCAN", "program": "dft", "known_error": "In our tests on 21 metals, its reflectance near 633 nm missed the measured one by 4 percentage points in the median, but by 19 to 28 in copper, TiN and AuAl₂, and in an earlier test by 38 in VN."}, "notes": ["The spectrum is that of independent particles, without local fields or spin–orbit coupling. The free electrons' damping isn't calculated, but taken as 0.1 eV. The transitions between bands are smeared by 0.1 eV, and their lifetimes, which would smooth peaks and dips, are left out.", "A reflectance is a flat surface's at normal incidence, and the colour is that of its mirror reflection in daylight. They and ε are means over polarisations. The film is free-standing and has that mean ε, and the sunlight is AM1.5G. The sphere is far smaller than the wavelength, and a value for a range is a mean over photon energy.", "These are the figures of the magnetic order that is given, and can change much with that order. The plasma energy and colour can be far off if the moments are false. r²SCAN misplaces the f levels of Gd, so the transitions from or to them are unreliable.", "The lowest plasmon is taken as the first energy at which ε₁ rises through zero with an ε₂ under 2, or under 5 if that zero is sharp. The strongest peak of energy loss can lie far higher. Over 8 eV ε₁ often grazes zero, so the plasmon can be many eV wide, and another zero could have counted. Its energy hasn't been tested against measurement.", "The remaining notes are on the crystal's structure and ground state.", "r²SCAN can choose the wrong magnetic order in a metal."], "values": {"unscreened_plasma_energy_of_free_electrons_eV": 3.59, "least_unscreened_plasma_energy_over_polarisations_eV": 3.31, "polarisation_of_plasmon_and_onset": "along c", "lowest_plasmon_eV": 18.16, "interband_onset_eV": null, "reflectance_percent": {"450 nm": 43, "550 nm": 46, "633 nm": 48, "650 nm": 48}, "permittivity_at_633_nm": {"ε1": 7.1, "ε2": 16}, "interband_ε2": {"0.5 eV": 41, "0.75 eV": 29, "1 eV": 28, "1.25 eV": 18, "1.5 eV": 16, "2 eV": 16, "3 eV": 12, "5 eV": 11}, "colour_CIELAB": {"L*": 74, "a*": 1, "b*": 3, "C*": 3}, "sunlight_absorbed_by_an_opaque_piece_percent": 49, "daylight_through_a_10_nm_film_percent": 28, "width_of_hyperbolic_range_eV": 0.0, "absorption_of_a_small_sphere_in_water_um2_per_um3": {"400 to 700 nm": 15, "700 to 1350 nm": 5.8}, "mean_interband_ε2_from_800_to_2500_nm": 25}, "structure": {"cell": {"a": 4.037, "c": 9.676}, "sites": [["Gd", "2a", 0, 0, 0], ["Ru", "4d", 0, 0.5, 0.25], ["P", "4e", 0, 0, 0.3724]], "relaxed_in": "r²SCAN", "starting_structure": "a calculated one from the Materials Project"}, "ground_state": {"method": "r²SCAN", "program": "dft", "energy_above_hull_meV_per_atom": 0, "magnetic_order": "antiferromagnetic"}, "notes_on_the_results": {"notes": ["The free electrons' plasma energy is 3.59 eV (3.3 across c and 4.1 along c). The plasmon is given for light polarised along c, where the crystal conducts best. That polarisation's ε₁ first rises through zero at 2.41 eV, but with an ε₂ of 7.7 that is too damped to count as a plasmon. The lowest zero that is sharp, or has little loss, is the plasmon at 18.16 eV.", "Up to 8 eV, the mean ε₂ of the transitions between bands has a local peak of 12 at 4.4 eV. For light polarised along c, the ε₂ of the transitions between bands is already over 1 at 0.3 eV, the lowest energy that is looked at, so no onset is given. A clear window, in which it stays under 1 just above the plasmon, is looked for only where the plasmon lies under 5 eV.", "At 633 nm, by axis, ε is 12 + 17i across c and −3.1 + 12i along c. Depending on the polarisation, it reflects 46% across c and 51% along c, a contrast of 5 points.", "The absorption of a small sphere of it in water has no strong, clear peak between 0.5 and 5 eV, but rises to 38 μm² per μm³ by 5 eV. The sphere's plasmon needs ε₁ near −3.5 and a small ε₂.", "From 0.70 eV to 2.40 eV, ε₁ is negative for one polarisation and positive for another, and that is the widest of several such stretches. But to count as hyperbolic it has to be larger in size than ε₂ in both, and no such range is 0.05 eV wide. Within that stretch it comes nearest at 1.47 eV, where ε is 11 + 18i across c and −9.5 + 16i along c."]}, "run_times": {"this_property": ["r²SCAN single point with independent-particle optics (10 atoms, 576 k-points, 92 empty bands, spin-polarised): 14 min on 16 vCPUs (AMD EPYC)."]}}